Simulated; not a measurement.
{"formula": "CdZnSe2", "space_group": "P3m1", "property": "point defect", "of": {"defect": "Al on Zn's site"}, "method": {"name": "r²SCAN+rVV10 supercell at one k-point, searched from several starting structures in PBEsol, corrected for its size, and set against HSE06's band edges", "program": "VASP 6.6.1, with our DFT code for the band edges and the permittivity, and pydefect 0.10.1 for the correction"}, "notes": ["Charges from +1 to −1 were calculated, in a supercell of 48 atoms whose images lie 10.7 Å apart. There, at one mean-value k-point, away from Γ, VASP relaxed eleven defect structures with PBEsol, and then, with r²SCAN+rVV10, the best at each charge that the defect held. A relaxation stops, often at its first step in the second functional, once it is predicted to gain under 4 meV more in the first or 8 meV in the second, and that gain is counted. One that runs out of steps may have up to 50 meV left. The size correction (after Kumagai and Oba) uses a static permittivity of 9.5 to 9.7 by axis.", "Only the nearest neighbours are listed, so longer bonds may be left out.", "The remaining notes are on the crystal's structure and ground state.", "The gap in r²SCAN+rVV10 is typically 20 to 30% too narrow, by our tests."], "caution": "Some of these results are doubtful; see the notes after them.", "values": {"host_band_gap_eV": 1.76, "stable_charges": [1, 0], "transition_levels": [{"charges": "+1/0", "above_valence_band_eV": 1.74, "below_conduction_band_eV": 0.02, "kind": "shallow donor"}], "formation_energy_with_fermi_level_at_valence_band_top_eV": {"+1": -1.17, "0": 0.57}, "formation_energy_with_fermi_level_in_mid_gap_eV": -0.29, "growth_for_these_energies": {"favours_the_defect": "most", "chemical_potentials_from_elements_at_0_K_eV": {"Al": -0.44, "Zn": -0.2}, "in_equilibrium_with": ["the phases into which the crystal would decompose, in its place", "elemental Cd", "solid CdSe from the Materials Project", "solid ZnSe from the Materials Project", "solid CdAl₂Se₄ from the Materials Project"]}}, "structure": {"cell": {"a": 4.13, "c": 6.857}, "sites": [["Cd", "1a", 0, 0, 0], ["Zn", "1b", "1/3", "2/3", 0.492], ["Se", "1a", 0, 0, 0.3836], ["Se", "1b", "1/3", "2/3", 0.8476]], "relaxed_in": "r²SCAN+rVV10", "starting_structure": "a calculated one from the Open Quantum Materials Database"}, "ground_state": {"method": "r²SCAN+rVV10", "program": "our DFT code", "energy_above_hull_meV_per_atom": 29, "magnetic_order": "none"}, "notes_on_the_results": {"notes": ["Aligned by the mean electrostatic potential, HSE06's valence-band top lies 0.29 eV below r²SCAN+rVV10's, and its conduction-band bottom 0.26 eV above r²SCAN+rVV10's, whose gap is 1.21 eV with the supercell's settings. Unless it is said below, a deep level stays put while those edges move, so its depth changes by that edge's shift.", "The level (+1/0) is shallow: no deeper state of its electron was found by a search that began in PBEsol, and a hydrogen-like model with a calculated band mass of 0.12 free-electron masses binds it by roughly 0.019 eV.", "At a charge of +1, it has 4 Se at 2.40 to 2.46 Å, where Zn had 4 Se at 2.44 to 2.50 Å.", "These energies put the crystal 29 meV per atom above its competing phases of other formulas, which is within the functional's error, so it is taken as level with them, which narrows the chemical potentials' range or fixes them.", "At a charge of −1 the extra electrons spread widely from each of the search's usual starting structures that settled in PBEsol, whose conduction band lies too low. So four distorted starting structures were relaxed again at a k-point where that band lies 0.70 eV higher. The lowest structure that kept those electrons localised was relaxed in r²SCAN+rVV10 at the usual k-point, and kept them there too.", "With the Fermi level at the valence-band top, the formation energy is 4.03 eV at a charge of −1. By these runs that charge is never stable, and in a larger cell the defect may not keep it.", "With the Fermi level less than 1.17 eV above the valence-band top its energy is below zero, so it would form until it had pushed the Fermi level back.", "The remaining notes are on the crystal's structure and ground state.", "Another structure of this formula, one built by analogy in space group I-42d, lies 25 meV per atom below the crystal."], "on_the_method": {"known_error": "Twenty donors' levels were 0.15 eV from measured ones on average, but the seven deeper than 0.1 eV were 0.4 off and the worst 1.4; formation energies were 0.5 eV off for Schottky and Frenkel pairs, nearly all in halides, and a like calculation of neutral oxygen vacancies was 0.8 eV off."}}, "run_times": {"this_property": ["Our DFT code, r²SCAN single point, 2 runs (4 atoms): 5 s (144 k-points) and 8 s (450 k-points) on 4 vCPUs (AMD EPYC).", "Our DFT code, r²SCAN single point with band energies, 2 runs (4 atoms, 144 k-points): 7 s (bands at 4 k-points) and 10 s (bands at 82 k-points) on 4 vCPUs (AMD EPYC).", "Our DFT code, HSE06 single point (4 atoms, 196 k-points): 22 s on 16 vCPUs (Intel Xeon).", "Our DFT code, r²SCAN single point with band energies (4 atoms, 240 k-points, bands at 4 k-points): 9 s on 4 vCPUs (Intel Xeon).", "Our DFT code, r²SCAN DFPT Γ-point phonons, permittivity and Born charges with their ground state (4 atoms, 288 k-points, 648-point k-mesh for the density and further k-points of its own for the field's response): 41 s on 16 vCPUs (Intel Xeon).", "pydefect, finite-size charge corrections, 11 runs: 2 to 4 s each on 4 vCPUs (Intel Xeon), summing to 25 s.", "Its runs, timed or not, include those on the perfect crystal, and any on an element, but not those behind its hull of competing phases."]}}